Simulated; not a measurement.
{"formula": "CoHf3S6", "space_group": "R-3", "property": "plasma frequency and Fermi velocity", "method": {"name": "r²SCAN", "program": "The DFT code and BoltzTraP2 26.3.1", "known_error": "In our tests on 28 metals, its plasma frequencies missed the measured ones by 13% in the median and were mostly too high, most of all in the magnets Fe and FeSn, at 1.7 and 2.6 times the measured."}, "notes": ["BoltzTraP2 interpolated the bands from 226 irreducible k-points. The sums over the Fermi surface are at 300 K, without spin–orbit coupling. The plasma frequency is Drude's, unscreened. All electrons are taken to have one mean free path λ, which isn't calculated. Correlations that make electrons heavier are left out.", "These are the figures of the magnetic order that is given, and can change much with that order.", "The remaining notes are on the crystal's structure and ground state.", "Without a U, r²SCAN can turn an insulating sulfide or selenide with moments into a metal, as r²SCAN did GaV₄S₈ in our tests, though most such metals had no gap in HSE06 either.", "r²SCAN can give a metal moments that are too large, or that the real one lacks, and can choose the wrong order.", "r²SCAN puts the magnetic metals Cr, Fe and Co too low in energy beside many of their compounds, so this crystal's energy above the hull may be too high."], "caution": "The crystal's structure or ground state is in some doubt; see the notes after the results.", "structure": {"cell": {"a": 6.207, "c": 17.445}, "sites": [["Co", "3a", 0, 0, 0], ["Hf", "3b", 0, 0, 0.5], ["Hf", "6c", 0, 0, 0.1701], ["S", "18f", 0.0035, 0.3295, 0.081]], "relaxed_in": "r²SCAN", "starting_structure": "a calculated one from the Materials Project"}, "values": {"plasma_frequency_eV": 2.45, "rms_fermi_velocity_1e5_m_per_s": 3.76, "resistivity_times_mean_free_path_1e-16_ohm_m2": 33.1, "lowest_plasma_frequency_eV": 1.16, "highest_plasma_frequency_eV": 2.89, "resistivity_times_mean_free_path_along_best_axis_1e-16_ohm_m2": 24.2, "resistivity_times_mean_free_path_along_worst_axis_1e-16_ohm_m2": 124, "spin_polarisation_of_current_percent": -6}, "ground_state": {"method": "r²SCAN", "program": "dft", "energy_above_hull_meV_per_atom": 57, "magnetic_order": "ferromagnetic", "kind_of_order_is_decided_in_this_method": false}, "notes_on_the_results": {"notes": ["The plasma frequency is 2.89 eV in the ab plane and 1.16 along c, with a root mean square of 2.45.", "The resistivity times λ is 24.2 × 10⁻¹⁶ Ω m² in the ab plane and 124 along c, with a harmonic mean of 33.1.", "The mean plasma frequency is 1.68 eV for the majority spin and 1.79 eV for the minority spin, which add in squares. In these sums the two spins have 0.13 and 0.18 states per eV and atom, with root-mean-square velocities of 3.95 and 3.62 × 10⁵ m/s. With one relaxation time, the current's spin polarisation is 6%, in favour of the minority spin.", "The remaining notes are on the crystal's structure and ground state.", "The magnetic order is undecided, since the lowest states are too close to rank with confidence."]}, "run_times": {"this_property": ["r²SCAN single point with band energies, 3 runs (10 atoms, 8×8×8 k-mesh, spin-polarised): from 19 s (bands at 74 k-points) to 47 s (bands at 320 k-points) on 16 vCPUs (AMD EPYC), summing to 96 s.", "BoltzTraP2, band interpolation and Boltzmann transport, 2 runs (10 atoms, 6 bands): 5 s (74 irreducible k-points) and 5 s (226 irreducible k-points) on 4 vCPUs (Intel Xeon).", "Together these used 26 vCPU-minutes."]}}